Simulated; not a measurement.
{"formula": "Li3N", "space_group": "P6/mmm", "property": "how the gap and the moments change with volume and pressure", "method": {"name": "a calculation under pressure, starting from the crystal as relaxed in LDA", "program": "our DFT code", "run_in": "LDA", "as_run": ["Our DFT code calculated the response to pressure, in LDA."], "in_general": "The crystal is held at 2% less and more volume, or 1% if its gap is narrow, with its shape and atoms relaxed, in the ground state's own method and magnetic order. The gap is that method's own, and not a hybrid's. No slope counts where the two sides differ widely, as when another band edge or spin state takes over. Our DFT code or VASP gives each cell's forces, stress, moments and levels. Our DFT code relaxes the atoms, and our own scripts do so for VASP, whose stress they correct for its cutoff. They also choose the cells and take differences."}, "notes": ["Our DFT code calculated the response to pressure, in LDA."], "values": {"gap's_slope_with_the_logarithm_of_the_volume_in_eV": 0.58, "gap's_slope_with_pressure_in_meV_per_GPa": -9.5, "least_direct_gap's_slope_with_the_logarithm_of_the_volume_in_eV": -3.1, "growth_of_the_moments_for_1%_more_volume_in_%": null, "bulk_modulus_under_hydrostatic_pressure_in_GPa": 61}, "structure": {"cell": {"a": 3.543, "c": 3.786}, "sites": [["Li", "1a", 0, 0, 0], ["Li", "2d", "1/3", "2/3", 0.5], ["N", "1b", 0, 0, 0.5]], "relaxed_in": "LDA", "starting_structure": "a measured one from the Crystallography Open Database"}, "notes_on_the_results": {"notes": ["Under pressure: with 2% less and more volume (steps of 0.02 in ln V), and the shape and atoms relaxed, the pressure changes by +1.27 and −1.17 GPa, which is a bulk modulus of 61.0 GPa. Each 1% of volume changes a by 0.33% and c by 0.34%.", "The LDA gap changes by −12 meV when squeezed and by +11 meV when stretched, so dE/d ln V is 0.58 eV and dE/dP is −9.5 meV per GPa.", "The least direct gap changes by +62 meV when squeezed and by −61 meV when stretched, so its dE/d ln V is −3.10 eV and its dE/dP is 50.8 meV per GPa."]}, "run_times": {"this_calculation": ["Our DFT code, LDA relaxation in a fixed cell, 5 runs (4 atoms, 1,210 k-points, 1 step): 1 to 2 s each on 4 vCPUs (AMD EPYC), summing to 8 s.", "Our DFT code, LDA single point with band energies, 3 runs (4 atoms, 294 k-points, bands at 59 k-points): 1 s each on 4 vCPUs (AMD EPYC), summing to 3 s.", "Together these used 44 vCPU-seconds."]}}